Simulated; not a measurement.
{"formula": "ErRh3Si2", "space_group": "Imma", "property": "surface energy and work function", "of": {"face": "(1 0 1)", "terminations": ["Rh, with 2 Si at 0.84 Å beneath it as cut", "2 Si, with ErRh2 at 0.42 Å beneath it as cut"]}, "method": {"name": "r²SCAN on a slab", "program": "our DFT code", "known_error": "In our r²SCAN tests, work functions were 0.2 eV too low on average and up to 0.7 (37 faces of 16 crystals), and five elements' mean surface energies within 21% of measurement; compounds' are untested."}, "notes": ["The surface stress is rough: in our test on one face of a metal, it went from 0.8 to 1.9 N/m with the mesh and the thickness.", "The slab's two sides differ, so its energy and stress are their means, and any pair of numbers is in the order of the terminations.", "The slab is bare and stoichiometric. A learned potential (PET-OMat) chose its cut and starting positions, from which r²SCAN relaxed it, with its middle held. A reconstruction may have been missed, and no other thickness was tried.", "The remaining notes are on the crystal's structure and ground state.", "Er is calculated as trivalent, with its 4f electrons held in the core, so their moment and levels are left out. Its PAW file is pslibrary's, regenerated with an added f projector that was set by agreement with VASP."], "caution": "The crystal's structure or ground state is in some doubt; see the notes after the results.", "values": {"mean_surface_energy_J_per_m2": 1.92, "work_function_eV": [4.63, 4.59], "mean_tensile_surface_stress_averaged_over_directions_N_per_m": 1.7, "outer_atoms_move_out_from_slab_middle_A": [{"Rh": -0.3}, {"Si": 0.0}]}, "structure": {"cell": {"a": 7.124, "b": 9.522, "c": 5.503}, "sites": [["Er", "4e", 0, 0.25, 0.7006], ["Rh", "4c", 0.25, 0.25, 0.25], ["Rh", "8f", 0.2861, 0, 0], ["Si", "8h", 0, 0.078, 0.193]], "relaxed_in": "r²SCAN", "starting_structure": "a calculated one from the Materials Project", "slab": {"atoms": 36, "thickness_A": 13.1, "surface_cell": {"a": 6.55, "b": 6.55, "gamma": 93.2}}}, "ground_state": {"method": "r²SCAN", "program": "our DFT code", "energy_above_hull_meV_per_atom": 0, "magnetic_order_without_4f_moments": "none"}, "notes_on_the_results": {"notes": ["The cut breaks 18.7 Er–Rh (3.05 to 3.54 Å), 14.0 Rh–Si (2.42 to 2.44 Å), 9.3 Er–Si (3.17 Å), 9.3 Rh–Rh (2.76 to 2.80 Å), 4.7 Si–Si (2.59 Å) and 2.3 Er–Er (3.60 Å) bonds per nm², for the two new faces together.", "Another cut of this face gives 1.92 J/m².", "The remaining notes are on the crystal's structure and ground state.", "Learned potentials relaxed some other structures of this formula and put them higher, and DFT didn't calculate them, so one may still be lower."]}, "run_times": {"this_property": ["The learned potential PET-OMat, first guess at the structure, which DFT may not use (12 atoms): 11 s on 4 vCPUs (Intel Xeon).", "The learned potential PET-OMat, screening and relaxations of candidate slabs, 3 runs (at most 112 atoms): from 54 s (1 face) to 4.2 min (12 faces) on 16 vCPUs (Intel Xeon), summing to 6.1 min.", "Our DFT code, r²SCAN relaxation in a fixed cell, 7 runs (cell with vacuum): from 61 s (36 atoms, 36 k-points, 6 steps) to 3.5 min (48 atoms, 28 k-points, 8 steps) on 16 vCPUs (AMD EPYC), summing to 13 min.", "Our DFT code, r²SCAN single point, 14 runs: from 21 s (12 atoms, 1,215 k-points) to 3.1 min (72 atoms, 45 k-points, cell with vacuum) on 16 vCPUs, summing to 19 min.", "Together these used 10 vCPU-hours.", "These runs were for 7 cuts of its faces together."]}}